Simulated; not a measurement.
{"fragment": "CHCHCHCCO", "formula": "C5H3O", "face": "Cu(111)", "about": "Part of a network of reactions for the thermal atomic layer deposition of Cu on itself. The slab was cut from the crystal at rev-vdW-DF2's lattice (a = 3.608 Å), and is 6.2 Å thick, with its lowest 50% of atoms held. In rev-vdW-DF2's tests of this slab with Cl, CO and an adatom, a finer k-mesh than the energies' moved an energy of adsorption by up to 0.02 eV (1.4%), a wider cell (where the site was the same) by 0.03 eV (2.2%), and more held layers by 0.04 eV (3.0%), where the percentages are of those energies' mean size.", "method": "Plane-wave PAW DFT. rev-vdW-DF2 made the structures and vibrations, from starts that learned potentials proposed, and r²SCAN+rVV10, optB88-vdW and RPBE are single points on those structures. optB88-vdW is close kin to rev-vdW-DF2, so their agreement shows little, and RPBE has no dispersion, so it binds large fragments too weakly. A star marks what is adsorbed. Each fragment is alone in its cell on a clean face, where a film that grows is crowded and rough. Energies are electronic, with no zero-point energy unless they say so. The slab is Cu64, with its lowest 32 atoms held, in a cell of 0.90 nm² by 22.5 Å, with a dipole correction. Its k-mesh is 2×2 shifted for structures and 4×4 shifted for energies, which are extrapolated from a Gaussian smearing of 0.2 eV. Each energy had a search for lower electronic states. rev-vdW-DF2's also tested for a magnet, and the other methods have spin only where it found one. Free molecules and solids were relaxed in rev-vdW-DF2 too, in cells and meshes of their own, and each method has one cutoff for them and the slab. Atoms count as bonded within 1.22 times the sum of their covalent radii plus 0.1 Å, and hollows of different stacking aren't told apart. Wavenumbers are with the slab held still, so by the reduced mass the stretch of a bond to one of its atoms is too low, by up to about half where that atom is much the lighter.", "search": "The learned potential PET-MAD relaxed 112 starts, which were made by docking it at random sites. It then tried 96 changes to the lowest. Another learned potential relaxed 144 more starts. DFT relaxed 5 of the proposed structures.", "known_errors": ["Against 9 binding energies of H, O and small molecules on Ru, Rh and Ir, derived from measurements, the mean absolute error was 0.33 eV (29% of the mean size) in rev-vdW-DF2, 0.49 (43%) in r²SCAN+rVV10, 0.33 (29%) in optB88-vdW and 0.29 (25%) in RPBE. In rev-vdW-DF2, all of them were too strong. RPBE's error is mostly that of NH₃ and two alkanes, which it binds too weakly or not at all. In rev-vdW-DF2, 7 differences between them of over 0.2 eV (0.61 on average) were 25% off, and 100% had the right sign. So rev-vdW-DF2 missed our pass mark (0.2 eV and 25%, with differences under 50% off and 85% right in sign). Trends between faces are barely tested. No measured case had a halogen, a precursor or a large ligand, or was on Mo or a compound.", "A random 75 early fragments were searched again, about three times as hard and from another seed. In rev-vdW-DF2 that found a state over 0.1 eV lower (3% of a mean formation energy) in 6 of them, by at most 0.8 eV. The larger ones among them had had about 50 to 65 starts on PET-MAD, where later ones have 112."], "first_starts_that_became_something_else_on_PET-MAD": {"cyclo[C(CO)CHCHCH]*": 4, "cyclo[C(O)CCHCHCH]*": 3, "cyclo[CH(CCO)CHCH]*": 3, "cyclo[CCCHCHCHO]*": 1}, "formation_energy_eV": {"reaction": "5 CH4(g) + H2O(g) → CHCHCHCCO* + 9.5 H2(g)", "rev-vdW-DF2": 8.02, "r²SCAN+rVV10": 8.48, "optB88-vdW": 7.97, "RPBE": 9.77, "range": "1.80 eV, 21% of their mean size (0.51 eV without RPBE)", "signs": "agree"}, "in_rev-vdW-DF2": {"bonded": "C to 3 Cu; C to 1 Cu (×2); C to 2 Cu", "bonds_to_the_slab_Å": {"C1–Cu(s)": [1.96, 2.14, 2.17], "C3–Cu(s)": [2.32], "C5–Cu(s)": [2.2], "C7–Cu(s)": [2.07, 2.11]}, "own_bonds_Å": {"C1–H2": 1.11, "C1–C3": 1.41, "C3–H4": 1.1, "C3–C5": 1.43, "C5–H6": 1.09, "C5–C7": 1.45, "C7–C8": 1.33, "C8–O9": 1.18}, "bader_charge_e": -0.8, "bader_charges_e": {"C1": -0.42, "H2": 0.03, "C3": -0.05, "H4": 0.04, "C5": -0.06, "H6": 0.04, "C7": -0.13, "C8": 0.81, "O9": -1.08}, "work_function_eV": {"clean": 5.02, "with_it": 4.58}, "d_band_centre_of_the_bonded_atoms_when_clean_eV": -2.44, "largest_move_of_a_slab_atom_Å": 0.15, "wavenumbers_cm-1": "52 78 110 150 214 231 251 309 346 431 454 532 647 688 790 881 909 1047 1158 1212 1260 1380 1392 2014 2868 2983 3036", "poses_and_their_eV_above_it_on_the_structures_mesh": [["C to 3 Cu; C to 1 Cu (×2); C to 2 Cu", 0.0], ["C to 3 Cu; C to 1 Cu (×2); C to 2 Cu", 0.05], ["C to 3 Cu; C to 1 Cu; C to 2 Cu", 0.07], ["C to 3 Cu (×2); C to 1 Cu (×2)", 0.18], ["C to 3 Cu (×3)", 0.23]], "structure_Å": "C1 0.00 0.00 1.50; H2 -0.13 -0.96 2.04; C3 -0.59 1.07 2.21; H4 -1.34 0.84 2.98; C5 -0.22 2.45 2.18; H6 -0.83 3.10 2.82; C7 1.03 3.02 1.71; C8 1.62 4.04 2.34; O9 2.22 4.79 3.01; Cu(s) 1.19 0.55 0.04; Cu(s) -0.21 -1.56 0.01; Cu(s) -1.49 0.66 0.12; Cu(s) -0.26 2.95 0.04; Cu(s) 2.33 2.81 0.11"}, "run_times": ["a search for a fragment's poses with the learned potential PET-MAD (73 atoms): 776 s on 16 vCPUs (AMD EPYC).", "relaxations with a learned potential, and not DFT (73 atoms): 33 s on one shared H100.", "rev-vdW-DF2 relaxation of a slab, 6 runs (64 to 73 atoms): 33 to 230 s each on 16 vCPUs (AMD EPYC, Intel Xeon).", "rev-vdW-DF2 single point on a slab, with a search for lower electronic states, 4 runs (64 to 73 atoms): 61 to 339 s each on 16 vCPUs (AMD EPYC, Intel Xeon).", "r²SCAN+rVV10 single point on a slab, with a search for lower electronic states, 2 runs (64 to 73 atoms): 156 to 318 s each on 16 vCPUs (AMD EPYC, Intel Xeon).", "optB88-vdW single point on a slab, with a search for lower electronic states, 2 runs (64 to 73 atoms): 51 to 61 s each on 16 vCPUs (AMD EPYC).", "RPBE single point on a slab, with a search for lower electronic states, 2 runs (64 to 73 atoms): 42 to 93 s each on 16 vCPUs (AMD EPYC, Intel Xeon).", "rev-vdW-DF2 force constants of an adsorbate by finite differences in the DFT code, 2 runs (73 atoms): 607 to 622 s each on 16 vCPUs (Intel Xeon)."]}